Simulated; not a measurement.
{"formula": "Rb2SeF6", "space_group": "P-3m1", "property": "orbital make-up of the electronic states", "method": {"name": "r²SCAN, with Löwdin's projections of the states", "program": "our DFT code", "known_error": "In our tests on 61 crystals, our DFT code and VASP agreed within 0.05 eV on a centre and 1 point on a share nine times in ten, but another choice of orbitals often changes a share by 10 to 60% of itself, and typically moves a centre by 0.1 eV, or by 0.3 for an early metal's d and 0.7 for a metal's p."}, "notes": ["Our DFT code projects the states on free atoms' orbitals, made orthogonal by Löwdin's method, and our own script averages over energy, so counts and shares are approximate.", "A shell's centre is the mean energy of the middle 80% of its filled states, over all its element's atoms, and its marks are the means around their 10% and 90% points. Its count includes its share of the bonds, so a formally empty shell has one too.", "What a shell has below the lowest energy that is counted, as in the 2s bands of N, O and F, is left out, so its count can be short.", "Energies are from the valence-band top, and states are counted down to −12 eV, or −17 for Rb 4p. A shell may have gaps between its marks, so its centre is a mean and needn't be a level. Weight in a distant band can pull a mark far out, and the centre too.", "The shares of the highest filled and the lowest empty state are means over any states that are degenerate with them. Those within 0.3 eV can differ, since a flatter band nearby can outweigh that state.", "The rest of the states lies in shells that aren't named, such as most elements' outer s, or in no orbital, as between the atoms. Most metals' empty p shells aren't projected on, so their neighbours' counts and shares take in part of that weight.", "These states are calculated without spin–orbit coupling, which would split Rb 4p and Se 4p.", "The remaining notes are on the crystal's structure and ground state.", "The gap of a halide in r²SCAN is typically 25 to 35% too narrow, by our tests."], "structure": {"cell": {"a": 5.983, "c": 4.801}, "sites": [["Rb", "2d", "1/3", "2/3", 0.2931], ["Se", "1a", 0, 0, 0], ["F", "6i", 0.1573, 0.8427, 0.7773]], "relaxed_in": "r²SCAN", "starting_structure": "a calculated one, made by putting other elements into a structure from the Materials Project or the Crystallography Open Database and relaxing it with the learned potential PET-OMat"}, "values": {"filled_shells": {"Rb 4p": {"electrons_per_atom": 6.0, "centre_eV": -8.47, "lower_mark_eV": -8.6, "upper_mark_eV": -8.1}, "Se 4p": {"electrons_per_atom": 1.7, "centre_eV": -6.21, "lower_mark_eV": -6.4, "upper_mark_eV": -6.0}, "F 2p": {"electrons_per_atom": 5.5, "centre_eV": -3.23, "lower_mark_eV": -5.5, "upper_mark_eV": -2.1}}, "shares_within_0.3_eV_of_the_valence_band_top_percent": {"F 2p": 75, "the rest": 25}, "shares_within_0.3_eV_of_the_conduction_band_bottom_percent": {"Se 4p": 61, "F 2p": 29, "the rest": 10}, "shares_of_the_highest_filled_state_percent": {"F 2p": 75, "the rest": 25}, "shares_of_the_lowest_empty_state_percent": {"Se 4p": 61, "F 2p": 28, "the rest": 12}}, "ground_state": {"method": "r²SCAN", "program": "our DFT code", "energy_above_hull_meV_per_atom": 0, "magnetic_order": "none"}, "notes_on_the_results": {"notes": ["The highest energy at which Rb 4p holds most of the states is −8.26 eV, and the next band begins 1.85 eV above that."]}, "run_times": {"this_property": ["Our DFT code, r²SCAN single point with density of states (9 atoms, 5×5×5 k-mesh, 1,452-point k-mesh for the density of states): 9 s on 16 vCPUs (Intel Xeon)."]}}